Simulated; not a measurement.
{"formula": "HfTiO4", "space_group": "I4_1md", "property": "infrared spectrum", "method": {"name": "r²SCAN, from the harmonic vibrations at Γ and the Born charges", "program": "dft", "known_error": "In our tests of r²SCAN on 200 measured infrared and Raman lines of 41 crystals, half of the frequencies were within 1.6% and nine in ten within 7%, soft ones worst, but no intensity was compared with a measurement."}, "notes": ["By symmetry, the optical modes are 6B1 + 2B2, seen in Raman spectra alone; 5A1 + 9E, seen in both Raman and infrared spectra; and 2A2, seen in neither.", "Only a few kinds of bond are examined in naming a mode's motion, so it may also stretch others.", "The lines are at their harmonic, transverse frequencies. Stability away from Γ wasn't calculated. Intensities are areas, averaged over directions and for a mole of the formula as it's written. A relative one has the largest as 100, and is null where symmetry forbids the line. Brackets give the direction of the field that is absorbed. Only the main shares of the kinetic energy are given.", "The values leave out spin–orbit coupling.", "The remaining notes are on the crystal's structure and ground state.", "The gap in r²SCAN is typically 20 to 30% too narrow, by our tests."], "caution": "Some of these results are doubtful; see the notes after them.", "values": {"infrared_active_lines": 14, "strongest_line_cm-1": 209, "its_intensity_km_per_mol": 3284, "total_intensity_km_per_mol": 10885, "highest_polar_longitudinal_frequency_cm-1": 759, "lines": [{"frequency_cm-1": 55, "symmetry": "E (⊥ c)", "relative_intensity": 95, "raman_active": true, "kinetic_energy": "Ti 56%, Hf 23%, O 20%", "motion": "stretches Ti–O"}, {"frequency_cm-1": 94, "symmetry": "E (⊥ c)", "relative_intensity": 44, "raman_active": true, "kinetic_energy": "O 50%, Hf 38%"}, {"frequency_cm-1": 97, "symmetry": "B1", "relative_intensity": null, "raman_active": true, "kinetic_energy": "Hf 82%, Ti 17%"}, {"frequency_cm-1": 135, "symmetry": "B2", "relative_intensity": null, "raman_active": true, "kinetic_energy": "O 100%"}, {"frequency_cm-1": 190, "symmetry": "E (⊥ c)", "relative_intensity": 1, "raman_active": true, "kinetic_energy": "Hf 54%, Ti 28%, O 18%"}, {"frequency_cm-1": 209, "symmetry": "A1 (∥ c)", "relative_intensity": 100, "raman_active": true, "kinetic_energy": "O 78%, Hf 21%", "motion": "stretches Hf–O and Ti–O"}, {"frequency_cm-1": 229, "symmetry": "E (⊥ c)", "relative_intensity": 12, "raman_active": true, "kinetic_energy": "O 91%"}, {"frequency_cm-1": 259, "symmetry": "A2", "relative_intensity": null, "raman_active": false, "kinetic_energy": "O 100%"}, {"frequency_cm-1": 264, "symmetry": "B2", "relative_intensity": null, "raman_active": true, "kinetic_energy": "O 100%"}, {"frequency_cm-1": 325, "symmetry": "E (⊥ c)", "relative_intensity": 0, "raman_active": true, "kinetic_energy": "Ti 65%, O 25%"}, {"frequency_cm-1": 390, "symmetry": "A1 (∥ c)", "relative_intensity": 17, "raman_active": true, "kinetic_energy": "Ti 77%, Hf 18%", "motion": "stretches Ti–O"}, {"frequency_cm-1": 396, "symmetry": "B1", "relative_intensity": null, "raman_active": true, "kinetic_energy": "Ti 81%", "motion": "stretches Ti–O"}, {"frequency_cm-1": 400, "symmetry": "B1", "relative_intensity": null, "raman_active": true, "kinetic_energy": "O 95%", "motion": "stretches Hf–O and Ti–O"}, {"frequency_cm-1": 416, "symmetry": "A2", "relative_intensity": null, "raman_active": false, "kinetic_energy": "O 100%"}, {"frequency_cm-1": 431, "symmetry": "E (⊥ c)", "relative_intensity": 8, "raman_active": true, "kinetic_energy": "O 83%", "motion": "stretches Ti–O"}, {"frequency_cm-1": 463, "symmetry": "E (⊥ c)", "relative_intensity": 9, "raman_active": true, "kinetic_energy": "O 100%", "motion": "stretches Ti–O"}, {"frequency_cm-1": 471, "symmetry": "A1 (∥ c)", "relative_intensity": 3, "raman_active": true, "kinetic_energy": "O 96%", "motion": "stretches Ti–O"}, {"frequency_cm-1": 483, "symmetry": "E (⊥ c)", "relative_intensity": 18, "raman_active": true, "kinetic_energy": "O 93%", "motion": "stretches Hf–O"}, {"frequency_cm-1": 498, "symmetry": "B1", "relative_intensity": null, "raman_active": true, "kinetic_energy": "O 100%", "motion": "stretches Hf–O"}, {"frequency_cm-1": 521, "symmetry": "E (⊥ c)", "relative_intensity": 23, "raman_active": true, "kinetic_energy": "O 98%", "motion": "stretches Hf–O"}, {"frequency_cm-1": 619, "symmetry": "A1 (∥ c)", "relative_intensity": 0, "raman_active": true, "kinetic_energy": "O 100%", "motion": "stretches Hf–O"}, {"frequency_cm-1": 687, "symmetry": "B1", "relative_intensity": null, "raman_active": true, "kinetic_energy": "O 100%", "motion": "stretches Ti–O"}, {"frequency_cm-1": 729, "symmetry": "A1 (∥ c)", "relative_intensity": 0, "raman_active": true, "kinetic_energy": "O 99%", "motion": "stretches Hf–O and Ti–O"}, {"frequency_cm-1": 813, "symmetry": "B1", "relative_intensity": null, "raman_active": true, "kinetic_energy": "O 100%", "motion": "stretches Hf–O"}]}, "structure": {"cell": {"a": 6.678, "c": 6.177}, "sites": [["Hf", "4a", 0, 0, 0], ["Ti", "4a", 0, 0, 0.4995], ["O", "8b", 0, 0.1923, 0.2641], ["O", "8b", 0, 0.1966, 0.7374]], "relaxed_in": "r²SCAN", "starting_structure": "a calculated one from the Alexandria database"}, "ground_state": {"method": "r²SCAN", "program": "dft", "energy_above_hull_meV_per_atom": 50, "magnetic_order": "none"}, "notes_on_the_results": {"notes": ["The second strongest line, at 55 cm⁻¹, is 95% as strong as the strongest, so a small error could make them change places.", "The Born charges, as means over directions and each element's atoms, are 5.86 for Hf, 6.23 for Ti and −3.02 for O. A line's dipole needn't follow from the mean Born charges, since their principal values run from 4.28 to 6.88 for Hf and from −4.62 to −1.31 for O.", "The polar mode at 55 cm⁻¹ is so soft that a small error in the forces would move it far.", "The remaining notes are on the crystal's structure and ground state.", "Another structure of this formula, one from the Materials Project in space group P1, lies 21 meV per atom below the crystal."]}, "run_times": {"this_property": ["r²SCAN DFPT Γ-point phonons, permittivity and Born charges with their ground state (12 atoms, 5×5×5 k-mesh, further k-points of its own for the field's response): 26 s on 16 vCPUs (AMD EPYC).", "r²SCAN DFPT Γ-point phonons with their ground state (12 atoms, 8×8×8 k-mesh): 61 s on 16 vCPUs (AMD EPYC).", "Together these used 23 vCPU-minutes."]}}